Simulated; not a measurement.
{"formula": "VN", "space_group": "Fm-3m", "property": "dilute substitutional solute", "of": {"solute": "Au"}, "method": {"name": "r²SCAN supercell, relaxed in a fixed cell and corrected for its strain", "program": "dft", "known_error": "In pure non-magnetic metals, plain r²SCAN missed 22 measured heats of solution by 0.13 eV on average and up to 0.5, 32 changes of volume by 0.6 Å³ and up to 3.8, with transition metals' the worst, and 18 bindings with a vacancy by 0.07 eV and up to 0.2, and all three heats at saturation were 0.3 to 0.7 eV too high; no compound was checked; no magnet was checked in this functional."}, "notes": ["Those differ slightly, which adds to the error of any difference between the runs, and can by itself fail a check.", "One atom of Au took the place of one of N or V in an antiferromagnetic supercell of 88 atoms that repeats every 9.7 Å, and the atoms were relaxed in the fixed cell. Each of two unlike sites was calculated.", "No site between the atoms was calculated. Each relaxation kept its starting symmetry, so a lower form with less would have been missed. Zero-point motion and the entropy of vibrations are left out.", "The remaining notes are on the crystal's structure and ground state.", "A real form can lie above another if it is made at high pressure or temperature. DFT can also misrank two forms, as r²SCAN puts rutile above anatase, and hcp Co above bcc.", "r²SCAN can give a metal moments that are too large, or that the real one lacks, and can choose the wrong order."], "caution": "Some of these results are doubtful; see the notes after them.", "values": {"replaces": "N", "heat_of_solution_from_its_element_eV": 4.96, "chemical_potential_of_the_replaced_atom_for_that_heat_from_its_element_eV": -1.58, "heat_of_solution_at_saturation_eV": 4.96, "change_of_volume_Å3_per_solute_atom": 17.0}, "structure": {"cell": {"a": 4.148}, "sites": [["V", "4a", 0, 0, 0], ["N", "4b", 0.5, 0.5, 0.5]], "relaxed_in": "r²SCAN", "starting_structure": "a measured one from the Crystallography Open Database"}, "ground_state": {"method": "r²SCAN", "program": "dft", "energy_above_hull_meV_per_atom": 132, "magnetic_order": "antiferromagnetic"}, "notes_on_the_results": {"notes": ["Its heat of solution on N is 4.96 eV, counted from fcc Au (space group Fm-3m). That is for the growth of the host that favours the solute most, with a chemical potential, counted from the element at 0 K, of −1.58 eV for N, in equilibrium with solid V₃N₂ (structure by analogy). It would be 6.16 eV on V, in the growth that favours each. None of the compounds of Au that were calculated would form first in that growth, so the heat at saturation is the same. The higher that is, the less dissolves.", "Relaxing moves the nearest atoms: 6 V by 0.33 Å outwards on average. By the cell's stress and the host's bulk modulus, each atom of Au would swell the crystal by 17.0 Å³, or 190% of a mean atom's volume. For the fixed cell's strain, 0.20 eV has been taken off its energy there. For so large a misfit, larger cells changed the heats by up to 0.2 eV in our tests. The Au has next to no moment.", "The remaining notes are on the crystal's structure and ground state.", "The crystal lies 132 meV per atom above another structure of this formula, one from the Materials Project in space group P-6m2.", "In its magnetic order, a distortion strains the crystal by up to 2.0%, which is averaged out in the structure that is given."]}, "run_times": {"this_property": ["Choice of a supercell: 2 s on 16 vCPUs (AMD EPYC).", "r²SCAN single point, 5 runs (spin-polarised): from 24 s (4 atoms, 4,620 k-points) to 8.9 min (88 atoms, 210 k-points) on 16 vCPUs (AMD EPYC), summing to 19 min.", "r²SCAN relaxation in a fixed cell, 3 runs (88 atoms, 3×3×3 k-mesh, spin-polarised): from 2.1 min (5 steps) to 2.7 min (8 steps) on 16 vCPUs (AMD EPYC), summing to 7.0 min.", "r²SCAN relaxation in a fixed cell (88 atoms, 3×3×3 k-mesh, spin-polarised, 11 steps): 36 min on 16 vCPUs (AMD EPYC).", "Together these used 16 vCPU-hours.", "Its runs, timed or not, include those on the perfect crystal, but not any shared ones behind its elements' energies and its competing phases."]}}